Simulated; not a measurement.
{"formula": "Ti2Fe2Ni2GaAl", "space_group": "P-4m2", "property": "optical response and colour of a metal", "method": {"name": "r²SCAN", "program": "dft", "known_error": "In our tests on 21 metals, its reflectance near 633 nm missed the measured one by 4 percentage points in the median, but by 19 to 28 in copper, TiN and AuAl₂, and in an earlier test by 38 in VN."}, "notes": ["The spectrum is that of independent particles, without local fields or spin–orbit coupling. The free electrons' damping isn't calculated, but taken as 0.1 eV. The transitions between bands are smeared by 0.1 eV, and their lifetimes, which would smooth peaks and dips, are left out.", "A reflectance is a flat surface's at normal incidence, and the colour is that of its mirror reflection in daylight. They and ε are means over polarisations. The film is free-standing and has that mean ε, and the sunlight is AM1.5G. The sphere is far smaller than the wavelength, and a value for a range is a mean over photon energy. The dip is the lowest clear local minimum from 390 to 750 nm, and its place is only rough.", "These are the figures of the magnetic order that is given, and can change much with that order. The plasma energy and colour can be far off if the moments are false.", "The lowest plasmon is taken as the first energy at which ε₁ rises through zero with an ε₂ under 2, or under 5 if that zero is sharp. The strongest peak of energy loss can lie far higher. Over 8 eV ε₁ often grazes zero, so the plasmon can be many eV wide, and another zero could have counted. Its energy hasn't been tested against measurement.", "The remaining notes are on the crystal's structure and ground state.", "r²SCAN puts the magnetic metals Cr, Fe and Co too low in energy beside many of their compounds, so one that has been made can seem unstable, most of all where that element is among its competing phases.", "r²SCAN can give a metal moments that are too large, or that the real one lacks, and can choose the wrong order."], "structure": {"cell": {"a": 4.139, "c": 5.84}, "sites": [["Ti", "1a", 0, 0, 0], ["Ti", "1c", 0.5, 0.5, 0.5], ["Fe", "2g", 0, 0.5, 0.2501], ["Ni", "2g", 0, 0.5, 0.7479], ["Ga", "1b", 0.5, 0.5, 0], ["Al", "1d", 0, 0, 0.5]], "relaxed_in": "r²SCAN", "starting_structure": "a calculated one from the Open Quantum Materials Database"}, "values": {"unscreened_plasma_energy_of_free_electrons_eV": 3.41, "polarisation_of_plasmon_and_onset": "none, as they are those of the mean ε", "lowest_plasmon_eV": 16.43, "interband_onset_eV": null, "reflectance_percent": {"450 nm": 49, "550 nm": 50, "633 nm": 49, "650 nm": 50}, "permittivity_at_633_nm": {"ε1": 7.9, "ε2": 20}, "dip_in_reflectance": {"wavelength_nm": 460, "reflectance_percent": 48}, "interband_ε2": {"0.5 eV": 50, "0.75 eV": 34, "1 eV": 26, "1.25 eV": 21, "1.5 eV": 20, "2 eV": 20, "3 eV": 23, "5 eV": 8.8}, "colour_CIELAB": {"L*": 76, "a*": 0, "b*": 1, "C*": 1}, "sunlight_absorbed_by_an_opaque_piece_percent": 47, "daylight_through_a_10_nm_film_percent": 21, "width_of_hyperbolic_range_eV": 0.0, "absorption_of_a_small_sphere_in_water_um2_per_um3": {"400 to 700 nm": 10, "700 to 1350 nm": 5.3}, "mean_interband_ε2_from_800_to_2500_nm": 28}, "ground_state": {"method": "r²SCAN", "program": "dft", "energy_above_hull_meV_per_atom": 27, "magnetic_order": "antiferromagnetic"}, "notes_on_the_results": {"notes": ["The mean ε₁ first rises through zero at 0.91 eV, but with an ε₂ of 30 that is too damped to count as a plasmon. The lowest zero that is sharp, or has little loss, is the plasmon at 16.43 eV.", "Up to 8 eV, the mean ε₂ of the transitions between bands has a local peak of 23 at 3.1 eV. It is already over 1 at 0.3 eV, the lowest energy that is looked at, so no onset is given. A clear window, in which it stays under 1 just above the plasmon, is looked for only where the plasmon lies under 5 eV.", "At 633 nm, depending on the polarisation, it reflects 48% across c and 52% along c, a contrast of 3 points by the unrounded values.", "The absorption of a small sphere of it in water has no strong, clear peak between 0.5 and 5 eV, but rises to 61 μm² per μm³ by 5 eV. The sphere's plasmon needs ε₁ near −3.5 and a small ε₂.", "From 0.88 eV to 0.93 eV, ε₁ is negative for one polarisation and positive for another. But to count as hyperbolic it has to be larger in size than ε₂ in both, and no such range is 0.05 eV wide. Within that stretch it comes nearest at 0.92 eV, where ε is 0.60 + 33i across c and −0.58 + 24i along c."]}, "run_times": {"this_property": ["r²SCAN single point with independent-particle optics (8 atoms, 864 k-points, 119 bands, k·p interpolation between the k-points, spin-polarised): 1.9 min on 16 vCPUs (AMD EPYC)."]}}